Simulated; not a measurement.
{"formula": "CuGaTeSe", "space_group": "I2_12_12_1", "property": "band gap under pressure", "method": {"name": "r²SCAN+rVV10, from cells of slightly less and more volume with the shape and atoms relaxed, at 0 K", "program": "dft", "known_error": "In our tests of r²SCAN on nine mostly stiff crystals without moments, the gap's dE/d ln V was on average 1.0 eV from the measured one and its dE/dP 7 meV per GPa, though a soft crystal's error per GPa can be many times that."}, "notes": ["The slopes leave out spin–orbit coupling, which can change them.", "The remaining notes are on the crystal's structure and ground state.", "r²SCAN+rVV10 puts Cu's and Ag's filled d levels too high, so such a compound's gap is typically 0.6 to 1.1 eV too narrow, and can close.", "With spin–orbit coupling a gap in r²SCAN+rVV10 is usually too narrow, so it needn't be nearer the real one than the gap without."], "structure": {"cell": {"a": 5.789, "b": 5.816, "c": 11.484}, "sites": [["Cu", "4c", 0, 0.25, 0.1121], ["Ga", "4c", 0, 0.25, 0.6184], ["Te", "4a", 0.7656, 0, 0.25], ["Se", "4b", 0.25, 0.0001, 0]], "relaxed_in": "r²SCAN+rVV10", "starting_structure": "a calculated one from the Materials Project"}, "values": {"gap_slope_with_pressure_meV_per_GPa": 53.6, "gap_slope_with_log_volume_eV": -3.44, "least_direct_gap_slope_with_log_volume_eV": -3.44, "hydrostatic_bulk_modulus_GPa": 64.2}, "ground_state": {"method": "r²SCAN+rVV10", "program": "dft", "energy_above_hull_meV_per_atom": 24, "band_gap_eV": 0.56, "band_gap_with_spin_orbit_eV": 0.44, "magnetic_order": "none"}, "notes_on_the_results": {"notes": ["With 2% less and more volume (steps of 0.02 in ln V), and the shape and atoms relaxed, the pressure changes by +1.35 and −1.22 GPa, which is a bulk modulus of 64.2 GPa. Each 1% of volume changes a by 0.33%, b by 0.33% and c by 0.34%.", "The r²SCAN+rVV10 gap changes by +68 meV when squeezed and by −70 meV when stretched, so dE/d ln V is −3.44 eV and dE/dP is 53.6 meV per GPa.", "The gap stays direct, so the least direct gap has nearly the same slope."]}, "run_times": {"this_property": ["r²SCAN+rVV10 relaxation in a fixed cell, 6 runs (8 atoms, 200 k-points): from 11 s (2 steps) to 24 s (5 steps) on 16 vCPUs (AMD EPYC), summing to 96 s.", "r²SCAN+rVV10 single point with band energies, 3 runs (8 atoms, 128 k-points, bands at 35 k-points): 31 to 34 s each on 4 vCPUs (AMD EPYC), summing to 98 s.", "Together these used 32 vCPU-minutes."]}}